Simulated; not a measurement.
{"formula": "LiH4IO6·H2O", "space_group": "P-1", "property": "band gap under pressure", "method": {"name": "r²SCAN+rVV10, from cells of slightly less and more volume with the shape and atoms relaxed, at 0 K", "program": "dft", "known_error": "In our tests of r²SCAN on nine mostly stiff crystals without moments, the gap's dE/d ln V was on average 1.0 eV from the measured one and its dE/dP 7 meV per GPa, though a soft crystal's error per GPa can be many times that."}, "notes": ["Its molecules, chains or layers are only weakly bound to one another, so the modulus, and any slope per GPa, is rough.", "The slopes leave out spin–orbit coupling, which can change them.", "The remaining notes are on the crystal's structure and ground state.", "The gap in r²SCAN+rVV10 is typically 20 to 30% too narrow, by our tests."], "caution": "Some of these results are doubtful; see the notes after them.", "values": {"gap_slope_with_pressure_meV_per_GPa": 10.0, "gap_slope_with_log_volume_eV": -0.34, "least_direct_gap_slope_with_log_volume_eV": -0.34, "hydrostatic_bulk_modulus_GPa": 33.8}, "structure": {"cell": {"a": 5.538, "b": 5.683, "c": 9.536, "alpha": 101.06, "beta": 95.65, "gamma": 114.56}, "sites": [["Li", "2i", 0.2512, 0.2321, 0.0107], ["H", "2i", 0.139, 0.9168, 0.4171], ["H", "2i", 0.1777, 0.8604, 0.1464], ["H", "2i", 0.2164, 0.7633, -0.0109], ["H", "2i", 0.2014, 0.5445, 0.2832], ["H", "2i", 0.3136, 0.9514, 0.7348], ["H", "2i", 0.4466, 0.704, 0.5609], ["I", "2i", 0.3314, 0.3879, 0.7143], ["O", "2i", 0.0611, 0.7693, 0.3251], ["O", "2i", 0.1484, 0.8754, 0.0473], ["O", "2i", 0.2786, 0.428, 0.2372], ["O", "2i", 0.3229, 0.1099, 0.8043], ["O", "2i", 0.3356, 0.5634, 0.8934], ["O", "2i", 0.335, 0.1959, 0.5393], ["O", "2i", 0.3259, 0.6719, 0.6344]], "relaxed_in": "r²SCAN+rVV10", "starting_structure": "a measured one from the Crystallography Open Database"}, "ground_state": {"method": "r²SCAN+rVV10", "program": "dft", "energy_above_hull_meV_per_atom": 20, "band_gap_eV": 3.39, "band_gap_with_spin_orbit_eV": 3.39, "magnetic_order": "none"}, "notes_on_the_results": {"notes": ["With 2% less and more volume (steps of 0.02 in ln V), and the shape and atoms relaxed, the pressure changes by +0.72 and −0.63 GPa, which is a bulk modulus of 33.8 GPa. Each 1% of volume changes a by 0.43%, b by 0.40% and c by 0.26%, and the angles too.", "The r²SCAN+rVV10 gap changes by +7 meV when squeezed and by −7 meV when stretched, so dE/d ln V is −0.34 eV and dE/dP is 10.0 meV per GPa.", "The gap stays direct, so the least direct gap has nearly the same slope.", "A slope of under 1 eV in the volume is within the method's error, so even its sign is unsure."]}, "run_times": {"this_property": ["r²SCAN+rVV10 relaxation in a fixed cell, 9 runs (30 atoms, 168 k-points): from 19 s (1 step) to 46 s (8 steps) on 16 vCPUs (AMD EPYC), summing to 5.6 min.", "r²SCAN+rVV10 single point with band energies, 3 runs (30 atoms, 48 k-points): from 11 s to 12 s (both of those: bands at 94 k-points) on 16 vCPUs (AMD EPYC), summing to 34 s.", "Together these used 99 vCPU-minutes."]}}